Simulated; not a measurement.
{"formula": "C", "space_group": "P6_3/mmc", "property": "Bader charges", "method": {"name": "r²SCAN+rVV10, with Bader's analysis of the density", "program": "our DFT code", "known_error": "In our tests on over 100 crystals, our DFT code's and VASP's mean charges of an element differed by 0.01 e in the median, and by about 0.3 e at most, in perchlorates, where our DFT code's match a calculation with all the electrons."}, "notes": ["A Bader charge is not an oxidation state: in a salt it's usually smaller, and in an alloy it also counts how the atoms share the space.", "Our own script averages the atoms' charges, and gives any maximum of the density on a bond between two like atoms of a non-metal or metalloid to those atoms.", "Electrons between the atoms, as in an electride, count as an atom's unless the density has a maximum there."], "caution": "The crystal's structure or ground state is in some doubt; see the notes after the results.", "structure": {"cell": {"a": 2.455, "c": 6.679}, "sites": [["C", "2b", 0, 0, 0.25], ["C", "2c", "1/3", "2/3", 0.25]], "relaxed_in": "r²SCAN+rVV10", "starting_structure": "a measured one from the Crystallography Open Database"}, "values": {"mean_charges_e": {"C": 0.0}, "mean_basin_volumes_Å3": {"C": 8.7}}, "ground_state": {"method": "r²SCAN+rVV10", "program": "our DFT code", "energy_above_hull_meV_per_atom": 0, "magnetic_order": "none"}, "notes_on_the_results": {"notes": ["The remaining notes are on the crystal's structure and ground state.", "The ground state's bands, in r²SCAN+rVV10, touch or overlap only slightly, and that functional can close a real gap."]}, "run_times": {"this_property": ["Our DFT code, r²SCAN+rVV10 single point with Bader charges (4 atoms, 7,290 k-points): 7 s on 4 vCPUs (AMD EPYC)."]}}